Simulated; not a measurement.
{"formula": "Ca2AgGa", "space_group": "Amm2", "property": "orbital make-up of the electronic states", "method": {"name": "r²SCAN, with Löwdin's projections of the states", "program": "our DFT code", "known_error": "In our tests on 61 crystals, our DFT code and VASP agreed within 0.05 eV on a centre and 1 point on a share nine times in ten, but another choice of orbitals often changes a share by 10 to 60% of itself, and typically moves a centre by 0.1 eV, or by 0.3 for an early metal's d and 0.7 for a metal's p."}, "notes": ["Our DFT code projects the states on free atoms' orbitals, made orthogonal by Löwdin's method, and our own script averages over energy, so counts and shares are approximate.", "A shell's centre is the mean energy of the middle 80% of its filled states, over all its element's atoms, and its marks are the means around their 10% and 90% points. Its count includes its share of the bonds, so a formally empty shell has one too.", "Energies are from the Fermi level, and states are counted down to −12 eV, or −17 for Ga 4s and Ga 4p. A shell may have gaps between its marks, so its centre is a mean and needn't be a level. Weight in a distant band can pull a mark far out, and the centre too.", "Densities of states are of both spins, and are converged to about 5%, except beside narrow peaks and in dips. Those at the Fermi level are averaged over about 0.1 eV, so beside a steep edge they take in its tail.", "The rest of the states lies in shells that aren't named, such as most elements' outer s, or in no orbital, as between the atoms. Most metals' empty p shells aren't projected on, so their neighbours' counts and shares take in part of that weight.", "The empty d shell of Ca is projected on for the shares, and not for the counts.", "The d shell of Ca is wide enough to take in part of the neighbours' states, so its weight at the Fermi level can be too high."], "values": {"filled_shells": {"Ag 4d": {"electrons_per_atom": 9.9, "centre_eV": -5.11, "lower_mark_eV": -5.3, "upper_mark_eV": -4.8}, "Ga 4s": {"electrons_per_atom": 1.7, "centre_eV": -5.94, "lower_mark_eV": -7.2, "upper_mark_eV": -2.3}, "Ga 4p": {"electrons_per_atom": 3.2, "centre_eV": -1.45, "lower_mark_eV": -4.0, "upper_mark_eV": -0.2}}, "states_at_the_fermi_level_per_eV_per_atom": 0.83, "mean_states_per_eV_per_atom_in_ranges_from_the_fermi_level": {"−1.5 to 0 eV": 0.52, "−0.3 to 0 eV": 0.67, "0 to 0.3 eV": 0.73, "0 to 1.5 eV": 0.62}, "shares_at_the_fermi_level_percent": {"Ca 3d": 39, "Ga 4p": 36, "Ag 4d": 2, "Ga 4s": 1, "the rest": 23}, "states_at_the_fermi_level_per_eV_per_atom_of_its_element": {"Ca 3d": 0.64, "Ag 4d": 0.055, "Ga 4s": 0.026, "Ga 4p": 1.2}}, "structure": {"cell": {"a": 4.693, "b": 4.01, "c": 11.213}, "sites": [["Ca", "2a", 0, 0, 0], ["Ca", "2b", 0.5, 0, 0.2892], ["Ag", "2a", 0, 0, 0.7062], ["Ga", "2b", 0.5, 0, 0.5765]], "relaxed_in": "r²SCAN", "starting_structure": "a calculated one from the Materials Project"}, "ground_state": {"method": "r²SCAN", "program": "our DFT code", "energy_above_hull_meV_per_atom": 46, "magnetic_order": "none"}, "notes_on_the_results": {"notes": ["Within 1.5 eV of the Fermi level the density of states, per eV and atom and averaged over about 0.1 eV, is highest (0.94) at +1.45 eV. Within 1.5 eV of the Fermi level it is lowest (0.37) at −1.15 eV."]}, "run_times": {"this_property": ["Our DFT code, r²SCAN single point with density of states, 2 runs (4 atoms, 800 k-points, 4,046-point k-mesh for the density of states): 27 to 29 s each on 16 vCPUs (AMD EPYC).", "Of these, the runs added for the analysis of the shells (methods run: r²SCAN) used 7.7 vCPU-minutes.", "Of these, the runs added for the analysis of the Fermi level (methods run: r²SCAN) used 7.2 vCPU-minutes.", "A calculation may also rest on runs that weren't added for it."]}}